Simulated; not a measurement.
{"formula": "RbZn(HSeO3)2Br", "space_group": "P2/c", "property": "Bader charges", "method": {"name": "r²SCAN, with Bader's analysis of the density", "program": "our DFT code", "known_error": "In our tests on over 100 crystals, our DFT code's and VASP's mean charges of an element differed by 0.01 e in the median, and by about 0.3 e at most, in perchlorates, where our DFT code's match a calculation with all the electrons."}, "notes": ["A Bader charge is not an oxidation state: in a salt it's usually smaller, and in an alloy it also counts how the atoms share the space.", "Our own script averages the atoms' charges, and gives any maximum of the density on a bond between two like atoms of a non-metal or metalloid to those atoms.", "The remaining notes are on the crystal's structure and ground state.", "The gap in r²SCAN is typically 20 to 30% too narrow, by our tests."], "values": {"mean_charges_e": {"Rb": 0.89, "Zn": 1.32, "H": 0.64, "Se": 2.06, "Br": -0.67, "O": -1.16}, "mean_basin_volumes_Å3": {"Rb": 26.6, "Zn": 10.5, "H": 1.6, "Se": 16.2, "Br": 39.1, "O": 16.2}}, "structure": {"cell": {"a": 6.489, "b": 6.264, "c": 10.732, "beta": 103.35}, "sites": [["Rb", "2e", 0, 0.167, 0.25], ["Zn", "2f", 0.5, 0.5521, 0.25], ["H", "4g", 0.0667, 0.3421, 0.59], ["Se", "4g", 0.295, 0.3157, 0.9869], ["Br", "2f", 0.5, 0.9436, 0.25], ["O", "4g", 0.035, 0.2203, 0.9239], ["O", "4g", 0.2464, 0.4534, 0.1145], ["O", "4g", 0.3133, 0.4879, 0.3827]], "relaxed_in": "r²SCAN", "starting_structure": "a calculated one from the Materials Project"}, "ground_state": {"method": "r²SCAN", "program": "our DFT code", "energy_above_hull_meV_per_atom": 0, "magnetic_order": "none"}, "run_times": {"this_property": ["Our DFT code, r²SCAN single point with Bader charges (26 atoms, 90 k-points): 14 s on 16 vCPUs (AMD EPYC)."]}}